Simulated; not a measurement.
{"formula": "La2PdGa3", "space_group": "Fmmm", "property": "Bader charges", "method": {"name": "r²SCAN, with Bader's analysis of the density", "program": "our DFT code", "known_error": "In our tests on over 100 crystals, our DFT code's and VASP's mean charges of an element differed by 0.01 e in the median, and by about 0.3 e at most, in perchlorates, where our DFT code's match a calculation with all the electrons."}, "notes": ["Sites are numbered by element in the order of the structure's list, and are given only where an element's atoms differ by 0.05 e or more.", "A Bader charge is not an oxidation state: in a salt it's usually smaller, and in an alloy it also counts how the atoms share the space.", "Our own script averages the atoms' charges, and gives any maximum of the density on a bond between two like atoms of a non-metal or metalloid to those atoms.", "Electrons between the atoms, as in an electride, count as an atom's unless the density has a maximum there."], "structure": {"cell": {"a": 8.233, "b": 8.889, "c": 15.409}, "sites": [["La", "8f", 0.25, 0.25, 0.25], ["La", "8g", 0.2316, 0, 0], ["Pd", "8i", 0, 0, 0.1675], ["Ga", "8i", 0, 0, 0.3356], ["Ga", "16m", 0, 0.2439, 0.4168]], "relaxed_in": "r²SCAN", "starting_structure": "a calculated one from the Alexandria database"}, "values": {"mean_charges_e": {"La": 1.51, "Pd": -1.09, "Ga": -0.64}, "charges_of_unlike_sites_e": {"La1": 1.54, "La2": 1.48}, "mean_basin_volumes_Å3": {"La": 23.2, "Pd": 25.3, "Ga": 23.1}}, "ground_state": {"method": "r²SCAN", "program": "our DFT code", "energy_above_hull_meV_per_atom": 38, "magnetic_order": "none"}, "run_times": {"this_property": ["Our DFT code, r²SCAN single point with Bader charges (12 atoms, 360 k-points): 19 s on 16 vCPUs (AMD EPYC)."]}}